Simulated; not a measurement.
{"step": "COH* → CO* + H*", "face": "NiAl(110)", "about": "Part of a network of reactions for the thermal atomic layer deposition of NiAl on itself. The slab was cut from the crystal at rev-vdW-DF2's lattice (a = 2.881 Å), and is 6.2 Å thick, with its lowest 50% of atoms held and Al and Ni outermost. In rev-vdW-DF2 it had the lowest surface energy of 8 endings of 5 low-index faces that aren't polar, each in its smallest cell, at chemical potentials midway between those of the film's equilibria with its two neighbouring solids. In rev-vdW-DF2's tests of this slab with Cl, CO and an adatom, a finer k-mesh than the energies' moved an energy of adsorption by up to 0.02 eV (1.2%), a wider cell (where the site was the same) by 0.01 eV (1.1%), and more held layers by 0.04 eV (2.9%), where the percentages are of those energies' mean size.", "method": "Plane-wave PAW DFT in our DFT code. rev-vdW-DF2 made the structures and vibrations, from starts that learned potentials proposed, and r²SCAN+rVV10, optB88-vdW and RPBE are single points on those structures. optB88-vdW is close kin to rev-vdW-DF2, so their agreement shows little, and RPBE has no dispersion, so it binds large fragments too weakly. A star marks what is adsorbed. Each fragment is alone in its cell on a clean face, where a film that grows is crowded and rough. Energies are electronic, with no zero-point energy unless they say so. The slab is Al32Ni32, with its lowest 32 atoms held, in a cell of 0.94 nm² by 22.5 Å, with a dipole correction. Its k-mesh is 2×2 shifted for structures and 3×3 for energies, which are extrapolated from a Gaussian smearing of 0.2 eV. Each energy had a search for lower electronic states. rev-vdW-DF2's also tested for a magnet, and the other methods have spin only where it found one. Wavenumbers are with the slab held still, so by the reduced mass the stretch of a bond to one of its atoms is too low, by up to about half where that atom is much the lighter. Reactants and products are each at their lowest found, and apart, from runs that aren't among those timed here. Atoms count as bonded within 1.22 times the sum of their covalent radii plus 0.1 Å, and hollows of different stacking aren't told apart.", "search": "The learned potential PET-MAD began 18 scans and 40 guesses with the bonds half made, and refined the lowest, which it also tried at 24 other places. Another learned potential climbed from 32 copies of the lowest tops. DFT tried 2 of the lowest paths, and a lower one may exist. Moves between sites and conformers are taken to be faster than the step. One calculator jumped between all these structures, which is the likely cause of any warning on its trajectory's energy.", "known_errors": ["Against 15 barriers of small molecules on Ru, Rh, Ir and NiAl, derived from measurements (three are those of functionals that match molecular beams, one of them RPBE), the mean absolute error was 0.41 eV (46% of the mean size) in rev-vdW-DF2, 0.50 (55%) in r²SCAN+rVV10, 0.35 (39%) in optB88-vdW and 0.16 (18%) in RPBE. On average rev-vdW-DF2 put the 7 from the gas 0.56 eV (77%) too low, the 5 splittings on the surface 0.29 eV (31%) too low and the 3 recombinations 0.28 eV (22%) too high. In rev-vdW-DF2, 29 differences between them of over 0.2 eV (0.87 on average) were 58% off, and 86% had the right sign. So rev-vdW-DF2 missed our pass mark (0.2 eV and 25%, with differences under 50% off and 85% right in sign). RPBE met it. Trends between faces are barely tested. No measured case had a halogen, a precursor or a large ligand, or was on Mo or a silicide.", "A random 162 steps were searched again on PET-MAD alone, about three times as hard and from another seed. In rev-vdW-DF2 its top was over 0.1 eV lower (about 14% of a typical barrier) in 24, and that much higher in 11. Only 10 of the lower ones were converged saddles that lead to the products, and those were at most 0.5 eV lower.", "As a test of the program alone, VASP made r²SCAN+rVV10 single points on the same structures for 1099 steps of smaller fragments without spin. Its barriers differed from our DFT code's by a mean 0.004 eV (0.6% of their mean size), and by at most 0.03."], "outcome": "The top is a saddle that was converged on DFT's forces, with a negative curvature along its mode. DFT relaxations from its two sides gave the structures before and after it. Those could stop at 0.05 eV/Å, so either may be a shelf and no true minimum.", "top_above_the_reactants_eV": {"rev-vdW-DF2": 0.96, "r²SCAN+rVV10": 0.95, "optB88-vdW": 0.98, "RPBE": 1.24, "range": "0.29 eV, 28% of their mean size (0.03 eV without RPBE)"}, "reaction_energy_eV": {"rev-vdW-DF2": -1.04, "r²SCAN+rVV10": -1.18, "optB88-vdW": -1.05, "RPBE": -1.15, "range": "0.14 eV, 13% of their mean size (0.14 eV without RPBE)", "signs": "agree"}, "rates": {"about": "By transition-state theory, at kT/h over the highest in free energy of the top and the two sides, with no tunnelling, diffusion or count of equivalent paths. Where two fragments meet, a constant is per site, and is to be multiplied by both coverages. The adsorbate's atoms vibrate harmonically on a rigid slab, with imaginary modes and those under 50 cm⁻¹ raised to that, which understates the entropy of what is loosely bound.", "°C": [200, 300, 400], "forward": {"rev-vdW-DF2_zero_point_change_to_the_top_eV": -0.18, "rev-vdW-DF2_prefactor_over_the_top_at_300_°C_per_s": "2.7e+12", "log10_rate_constant_per_s": {"rev-vdW-DF2": [4.0, 5.5, 6.6], "r²SCAN+rVV10": [4.1, 5.6, 6.6], "optB88-vdW": [3.8, 5.4, 6.4], "RPBE": [1.0, 3.0, 4.5], "range": [3.1, 2.6, 2.1], "range_without_RPBE": [0.3, 0.2, 0.2]}}, "backward": {"rev-vdW-DF2_zero_point_change_to_the_top_eV": -0.07, "rev-vdW-DF2_prefactor_over_the_top_at_300_°C_per_s": "5.8e+11", "log10_rate_constant_per_s": {"rev-vdW-DF2": [-8.9, -5.2, -2.7], "r²SCAN+rVV10": [-10.2, -6.4, -3.7], "optB88-vdW": [-9.2, -5.5, -2.9], "RPBE": [-13.0, -8.6, -5.6], "range": [4.1, 3.4, 2.9], "range_without_RPBE": [1.3, 1.2, 1.0]}}}, "in_rev-vdW-DF2": {"apart": {"COH*": "C to 2 Al and 2 Ni", "CO*": "C to 1 Ni", "H*": "H to 1 Al and 2 Ni"}, "along_the_path": {"before": {"eV_against_the_top_on_the_structures_mesh": -1.0, "parting_O2–H3_Å": 0.98, "bonded": "C to 2 Al and 2 Ni"}, "top": {"eV_against_the_top_on_the_structures_mesh": 0.0, "parting_O2–H3_Å": 1.35, "bonded": "C to 2 Al and 2 Ni; O to 1 Al; H to 1 Ni"}, "after": {"eV_against_the_top_on_the_structures_mesh": -1.47, "parting_O2–H3_Å": 3.24, "bonded": "C to 2 Al and 2 Ni; O to 1 Al; H to 1 Al and 2 Ni"}}, "at_the_top": {"bonds_to_the_slab_Å": {"C1–Ni(s)": [1.87, 1.94], "C1–Al(s)": [2.04, 2.27], "O2–Al(s)": [1.96], "H3–Ni(s)": [1.75]}, "own_bonds_Å": {"C1–O2": 1.42}, "bader_charge_e": -1.65, "bader_charges_e": {"C1": -0.68, "O2": -1.07, "H3": 0.1}, "work_function_eV": {"clean": 4.89, "with_it": 4.89}, "d_band_centre_of_the_bonded_atoms_when_clean_eV": -1.53, "largest_move_of_a_slab_atom_Å": 0.37, "wavenumbers_cm-1": "1452i 263 287 317 404 577 724 926 1196", "structure_Å": "C1 0.00 0.00 0.60; O2 -1.00 0.31 1.56; H3 -1.75 -0.78 1.30; Al(s) -1.77 1.31 0.07; Al(s) 1.60 -1.15 0.08; Ni(s) 0.94 1.46 -0.09; Ni(s) -1.03 -1.47 -0.13"}}, "run_times": ["a search for a fragment's poses with the learned potential PET-MAD (67 atoms): 163 s on 16 vCPUs (AMD EPYC).", "a search for a step's saddles with the learned potential PET-MAD (67 atoms): 1,186 s on 16 vCPUs (AMD EPYC).", "rev-vdW-DF2 search for a saddle and its ends in our DFT code, with the learned potential PET-MAD choosing the steps (67 atoms): 864 s on 16 vCPUs (AMD EPYC).", "rev-vdW-DF2 relaxation of a slab in our DFT code (64 atoms): 23 s on 16 vCPUs (AMD EPYC).", "rev-vdW-DF2 single point on a slab in our DFT code, with a search for lower electronic states, 3 runs (64 to 67 atoms): 11 to 204 s each on 16 vCPUs (AMD EPYC).", "r²SCAN+rVV10 single point on a slab in our DFT code, with a search for lower electronic states, 2 runs (64 to 67 atoms): 71 to 109 s each on 16 vCPUs (AMD EPYC).", "optB88-vdW single point on a slab in our DFT code, with a search for lower electronic states, 2 runs (64 to 67 atoms): 18 to 48 s each on 16 vCPUs (AMD EPYC).", "RPBE single point on a slab in our DFT code, with a search for lower electronic states, 2 runs (64 to 67 atoms): 17 to 29 s each on 16 vCPUs (AMD EPYC).", "searches for saddles and their ends with a learned potential, and not DFT (67 atoms): 16 s on one shared H100.", "rev-vdW-DF2 force constants of an adsorbate by finite differences in our DFT code (67 atoms): 174 s on 16 vCPUs (AMD EPYC)."]}